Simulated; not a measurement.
{"title": "A matched pair for the selective deposition of W: W(CO)₆, with BuSH as the inhibitor, on TiN(100) and on SiO₂", "precursor": "W(CO)₆ [hexacarbonyltungsten]", "inhibitor": "BuSH [butanethiol]", "co-reactant": "H₂ [hydrogen]", "series": ["Selective deposition: each precursor, after BuSH [butanethiol], on two surfaces. The first is bare TiN(100), and the second is amorphous SiO₂ with 4.1 OH per nm²"], "method": "Plane-wave PAW DFT, on periodic slabs. Learned potentials quenched any glass and proposed the poses and paths, and r²SCAN+rVV10 refined the lowest, so it gives the structures, bond lengths and charges. The other functionals' energies are single points on those structures, with hybrids only where the slab has a gap. A lower pose or path may exist, and only a few sorts of first reaction were searched. On a layer those were up to three sorts at what is left of the surface, and one attack on the inhibitor.", "known_errors": "Such calculations failed our test of whether they predict a measured selectivity. A kinetic rule, which we fixed beforehand, turned their energies into a call of growth on one surface, on the other, or with no selectivity. It was right for 22 of 50 published cases (44%), where always saying “no selectivity” is right for 25. Of the 25 selective cases it got 6 and had 3 backwards, and it called 9 of the other 25 selective. Where all the functionals agreed it was right for 19 of 38. On 24 further cases it got 11, as does that same guess. This tests the slabs, the energies and that rule together, and says nothing of any one energy's accuracy. The simpler comparisons of rates that are given here weren't tested themselves, and neither they nor the methods' agreement should be read as a forecast of whether or where a film grows. Each surface is one small, ideal patch, which is taken to stay as it is. A rate is that of the most reactive site that was found, however scarce, so a face with few such sites can seem as reactive as one with many. Steps, grain boundaries, dirt, later reactions, the precursor's decomposition in the gas and the growth of nuclei are left out, so a ratio of first steps' rates isn't a film's selectivity. This method's transition states missed our check against measurements: r²SCAN+rVV10 put 18 of 19, mostly of small molecules on silicon and metals, lower against the gas than experiments do, and was off by 0.38 eV on average (76% of their mean size, or 3.7 decades in a rate at 250 °C), and rev-vdW-DF2 by 0.30 eV (59%). A second check judged r²SCAN+rVV10's mean errors by pass marks that we fixed beforehand. Its measurements are mostly of small molecules, and its desorptions mostly of weakly bound ones, near 200 K. The 55 free-energy barriers to desorption from metals were 22% off, mostly too high, which passes, but is no better than guessing one value for all (rev-vdW-DF2 was 30% off, mostly too low, and misses). Without Au and Ag r²SCAN+rVV10's error is 32%, which would miss. The 31 on bare oxides and graphite were 18% off, which passes (rev-vdW-DF2 was 29% off, and misses). The 20 prefactors of desorption were 1.5 decades off, mostly too high, which only just passes, but is no better than guessing one value for all. The 16 free-energy barriers to a first reaction on metals were 26% off, mostly too low, which misses (rev-vdW-DF2 was 26% off, mostly too low, and misses). The 14 free-energy barriers to a layer's decomposition on metals were 51% off, mostly too high, which misses, and is no better than guessing one value for all (rev-vdW-DF2 was 50% off, and misses). The worst was four times too high, in a perfect layer that left its fragments no free site, and 3 more layers gave no value. The 10 chances that a precursor reacts at a collision were 4.2 decades off, too high in 8, which misses, and is no better than guessing one value for all (rev-vdW-DF2 was 4.0 decades off, too high in 8, and misses). About half of those references are our estimates from the dose that saturates a face, whereas the calculation is for its best site. The 12 chances that H₂ or CH₄ reacts at a collision with a metal were 1.6 decades off, too high in 12, which passes (rev-vdW-DF2 was 1.0 decades off, too high in 10, and passes). The 43 full layers' densities were 27% off, which misses. On metals the outcome was right for 42 of 43 molecules that react on heating, and 18 of 27 that leave whole, which misses. Another 5 of its slowest cases hadn't ended. No rate was checked for a precursor of Mo, Ru or Hf, on a native oxide, or for any precursor on a layer. The SiO₂ slab isn't in its lowest form. The values here count from the slab as it was prepared, unless they say otherwise.", "definitions": "Energies are electronic ones, in eV, with no zero-point term. A binding energy, a top and a reaction energy count from the surface and the molecule apart, and are negative where they lie lower. A reaction's top is its highest saddle, or what stands in for one, and its products may lie higher still. Its barrier is that top above the whole molecule's bound state, as it's given. No barrier was searched between that state and the gas or a path's start, so the desorption barrier is taken as the binding's size. A reaction's values are those of the site where its path was followed, and its product may lie lower at another. A table of the fastest reaction's rates takes each method's own fastest at each temperature. But on a layer each reaction's way in from the gas was followed too, and gives the top where it's the harder step. A layer's loss counts from the intact layer, with any co-reactant apart. It's that of one of the better-held molecules, so a weaker one may go sooner, and the last ones later. A method that has no value for it is given r²SCAN+rVV10's in the fates. Those and the uptakes are a freshly dosed layer's, before any co-reactant. A star marks what is bound to the surface, and ·H a molecule or ligand that has taken up a hydrogen.", "rates": {"about": "Rates are by transition-state theory, from each named method's energies on r²SCAN+rVV10's structures, with a value for each temperature. The spread is the range of the methods' logarithms. rev-vdW-DF2 and optB88-vdW are close kin, so their agreement shows little. Gases are ideal, with their translation, rigid rotation, symmetry number and spin. Calculated vibrations are r²SCAN+rVV10's harmonic ones, of the whole molecule and of the surface's light atoms that it engages. A small imaginary one counts as real, and any under 50 cm⁻¹ is raised to that. Estimated vibrations come from a rule of ours, which turns a gas's rigid motions into soft vibrations and is fitted to calculated ones, so their prefactors are only typical ones. On 919 calculated states, most of them outside that fit, it misses the free energy's thermal part by 12% on average (about 13-fold in a rate at 280 °C), and by far more with bulky ligands, so it's shifted to match a like calculated state where there is one. For a bulky precursor that is bonded or reacting on an insulator's layer, that shift instead comes from fits of ours to how tightly its structure is held, made on about 4,000 calculated states. With each face left out in turn, they miss those states' thermal part by 5% on average (about threefold in a rate at 250 °C). They're less sure in the most crowded states, and at a top that is no saddle. On a conductor's layer the same fits are used, and are less sure, since they were made on insulators. They're corrected there by half of their mean miss on the clean face, for that precursor or else for others. Every site is taken to cover 0.2 nm², to match the calculated one, to ignore its neighbours and to trap each molecule that strikes it while it's empty. Desorption follows from that by detailed balance. “At once” marks a constant over kT/h, about 10¹³ s⁻¹, where this theory fails and no spread is given. A reaction's rate is how fast an unreacted site is converted for good, if that were its only reaction. A product can fall back until its by-product leaves, or until a further step uses it up, which is assumed to take a second. Only the time that a site spends unreacted is counted, so a rate can exceed that step's. A layer's group that leaves as a molecule counts as lost only once it's in the gas. An H atom that splits off an arriving molecule on a metal is assumed not to return. The rate includes the wait for a molecule, so it can't exceed the collisions, and methods that all reach that limit may still differ on the barrier. Tunnelling, other conformers and a weakly bound molecule's free gliding are left out, so the spread isn't the whole error. These are single steps on an ideal face, and not rates of growth.", "celsius": [150, 250, 350], "pressures_Pa": {"precursor": 10, "inhibitor": 100, "co-reactant": 100}}, "surfaces": {"TiN(100)": {"is": "bare TiN(100)", "work_function_eV": {"r²SCAN+rVV10": 2.79}}, "SiO₂": {"is": "amorphous SiO₂ with 4.1 OH per nm²", "note": "This is one patch of 1.5 nm² of one glass, whose sites differ from each other and from other patches'. It has strained small rings, and hollows about 5 Å deep.", "slab's_band_edges_from_the_vacuum_eV": {"r²SCAN+rVV10": {"highest_filled": -8.15, "lowest_empty": -1.93}, "HSE06-D3(BJ)": {"highest_filled": -9.09, "lowest_empty": -1.75}}}}, "precursor_on_the_clean_surfaces": {"TiN(100)": {"cell": "1.16 nm², 104 atoms before the gas, 3×3 k-points and 540 eV", "whole_molecule": {"held_by": "2 bonds between its C and the face's Ti and 4 bonds between its O and the face's Ti", "shortest_distances_Å": {"its C to the face's Ti": 2.12, "its O to the face's Ti": 2.1}, "its_most_stretched_bond": "W–C, by 9%", "bader_charge_of_the_bound_molecule_e": -1.32, "binding_energy_eV": {"r²SCAN+rVV10": -1.7, "rev-vdW-DF2": -1.13, "optB88-vdW": -1.37, "spread": "0.57 eV (34%)"}, "vibrations": "calculated", "desorption": {"log10_prefactor_per_second_at_250_C": 19.4, "log10_rate_constant_per_second": {"r²SCAN+rVV10": [-0.4, 3.4, 6.0], "rev-vdW-DF2": [6.4, 8.9, 10.6], "optB88-vdW": [3.6, 6.7, 8.7], "spread": [6.8, 5.5, 4.6]}}}, "fastest_reaction_by_r²SCAN+rVV10_at_250_C": {"equation": "W(CO)₆ → W(CO)₅* + CO*", "doubts": ["Some of these results are doubtful; see the notes after them."], "sort": "scission of its W–CO bond", "lengths_at_its_top_Å": {"W–C, parting": 2.5}, "bader_charge_of_the_gas's_atoms_at_its_end_e": -1.61, "reaction_energy_eV": {"r²SCAN+rVV10": -2.57, "rev-vdW-DF2": -1.87, "optB88-vdW": -2.18, "spread": "0.70 eV (27%)"}, "vibrations": "calculated", "log10_prefactor_per_second_at_250_C": 13.7, "notes_on_the_results": {"doubts": ["Its reaction energy is that of a lower form of the product, to which no way was calculated."]}}}, "SiO₂": {"cell": "1.45 nm², 101 atoms before the gas, 1×1 k-points and 540 eV", "whole_molecule": {"held_by": "2 hydrogen bonds between its O and the face's H", "shortest_distances_Å": {"its O to the face's H": 1.9}, "bader_charge_of_the_bound_molecule_e": 0.0, "binding_energy_eV": {"r²SCAN+rVV10": -0.77, "rev-vdW-DF2": -0.64, "optB88-vdW": -0.96, "HSE06-D3(BJ)": -0.91, "ωB97M-V": -0.79, "spread": "0.32 eV (42%)"}, "vibrations": "calculated", "desorption": {"log10_prefactor_per_second_at_250_C": 17.7, "log10_rate_constant_per_second": {"r²SCAN+rVV10": [9.9, 11.4, 12.4], "rev-vdW-DF2": [11.3, 12.5, "at once"], "optB88-vdW": [7.5, 9.5, 10.8], "HSE06-D3(BJ)": [8.1, 9.9, 11.2], "ωB97M-V": [9.5, 11.1, 12.1], "spread": [3.8, 3.0, null]}}}, "fastest_reaction_by_r²SCAN+rVV10_at_250_C": {"equation": "W(CO)₆ → W(CO)₅* + CO", "sort": "loss of its CO to the gas", "lengths_at_its_top_Å": {"W–C, parting": 2.97, "W–O, forming": 2.84}, "reaction_energy_with_the_by_product_in_the_gas_eV": {"r²SCAN+rVV10": 0.41, "rev-vdW-DF2": 0.54, "optB88-vdW": 0.19, "HSE06-D3(BJ)": 0.28, "ωB97M-V": 0.17, "spread": "0.37 eV (90%)"}, "desorption_barrier_of_the_by_product_eV": {"r²SCAN+rVV10": 0.11, "rev-vdW-DF2": 0.09, "optB88-vdW": 0.13, "HSE06-D3(BJ)": 0.12, "ωB97M-V": 0.11, "spread": "0.04 eV (36%)"}, "vibrations": "calculated", "log10_prefactor_per_second_at_250_C": 13.2}}}, "inhibitor_on_the_clean_surfaces": {"TiN(100)": {"cell": "1.16 nm², 104 atoms before the gas, 3×3 k-points and 510 eV", "whole_molecule": {"held_by": "1 bond between its S and the face's Ti", "shortest_distances_Å": {"its S to the face's Ti": 2.68}, "bader_charge_of_the_bound_molecule_e": -0.04, "binding_energy_eV": {"r²SCAN+rVV10": -1.06, "rev-vdW-DF2": -0.93, "optB88-vdW": -1.07, "spread": "0.14 eV (13%)"}, "vibrations": "calculated", "desorption": {"log10_prefactor_per_second_at_250_C": 17.6, "log10_rate_constant_per_second": {"r²SCAN+rVV10": [6.0, 8.3, 9.8], "rev-vdW-DF2": [7.6, 9.6, 10.8], "optB88-vdW": [5.9, 8.2, 9.7], "spread": [1.7, 1.4, 1.1]}}}, "fastest_reaction_by_r²SCAN+rVV10_at_250_C": {"equation": "BuSH → SBu* + H*, by S–H scission, with the H going to the face's N", "doubts": ["Some of these results are doubtful; see the notes after them."], "sort": "scission of its S–H bond at the face's N", "lengths_at_its_top_Å": {"S–H, parting": 1.55, "H–N, forming": 1.45}, "bader_charge_of_the_gas's_atoms_at_its_end_e": -0.27, "vibrations": "calculated and estimated", "log10_prefactor_per_second_at_250_C": 13.4, "notes_on_the_results": {"doubts": ["By r²SCAN+rVV10 at 250 °C its H could return within a second, so its rate holds only if that H is carried off."]}}, "other_reactions": [{"equation": "BuSH → SBu* + H*, by S–H scission, on the face's metal atoms"}, {"equation": "BuSH → SH* + C₄H₉*"}]}, "SiO₂": {"cell": "1.45 nm², 101 atoms before the gas, 1×1 k-points and 540 eV", "whole_molecule": {"held_by": "2 hydrogen bonds between its S and the face's H", "shortest_distances_Å": {"its S to the face's H": 2.17}, "bader_charge_of_the_bound_molecule_e": 0.09, "binding_energy_eV": {"r²SCAN+rVV10": -0.94, "rev-vdW-DF2": -0.9, "optB88-vdW": -1.14, "HSE06-D3(BJ)": -1.03, "ωB97M-V": -0.94, "spread": "0.24 eV (26%)"}, "vibrations": "calculated", "desorption": {"log10_prefactor_per_second_at_250_C": 17.4, "log10_rate_constant_per_second": {"r²SCAN+rVV10": [7.6, 9.5, 10.8], "rev-vdW-DF2": [8.1, 9.9, 11.1], "optB88-vdW": [5.2, 7.5, 9.1], "HSE06-D3(BJ)": [6.5, 8.6, 10.0], "ωB97M-V": [7.6, 9.5, 10.8], "spread": [2.9, 2.4, 2.0]}}}, "fastest_reaction_by_r²SCAN+rVV10_at_250_C": {"equation": "OH* + BuSH → SBu* + H₂O", "sort": "condensation of its S–H with the face's O–H group", "lengths_at_its_top_Å": {"S–H, parting": 1.68, "Si–O, parting": 1.74, "H–O, forming": 1.16, "Si–S, forming": 2.47}, "desorption_barrier_of_the_by_product_eV": {"r²SCAN+rVV10": 0.2, "rev-vdW-DF2": 0.06, "optB88-vdW": 0.13, "HSE06-D3(BJ)": 0.06, "ωB97M-V": 0.17, "spread": "0.14 eV (70%)"}, "vibrations": "calculated", "log10_prefactor_per_second_at_250_C": 11.9}, "other_reactions": [{"equation": "BuSH → SBu* + H*, by S–H scission, opening one of the face's Si–O bonds", "notes_on_the_results": {"doubts": ["At 250 °C its product mostly falls back.", "A path with a saddle 0.12 eV lower was passed over, for its poorer product or its other stages."]}}]}}, "inhibitor_layers": {"TiN(100)": {"form": "a layer of C₄H₉S from BuSH, held by S–Ti bonds (BuSH → C₄H₉S* + ½ H₂)", "doubts": ["Some of these results are doubtful; see the notes after them."], "molecules_in_the_cell": 10, "molecules_per_nm2": 5.6, "height_Å": 7.6, "bonds_to_the_face": {"S–Ti": {"for_each_molecule": 1.8, "mean_Å": 2.59}}, "share_of_the_face_hidden_from_above": 1.0, "widest_opening_from_above_Å": 0.1, "widest_opening_with_one_missing_Å": 0.3, "energy_of_adding_the_first_eV": {"r²SCAN+rVV10": -1.57, "rev-vdW-DF2": -1.33, "optB88-vdW": -1.49, "spread": "0.24 eV (15%)"}, "loss_by_heat": {"equation": "C₄H₉S* → C₄H₉* + S*", "doubts": ["Like thiolates on this face pass their alkyl to a neighbour's S, over far lower tops. No such path was calculated here, so the layer may go sooner than this.", "Some of these results are doubtful; see the notes after them."], "reaction_energy_eV": {"r²SCAN+rVV10": 2.25, "rev-vdW-DF2": 2.47, "optB88-vdW": 2.38, "spread": "0.22 eV (10%)"}, "vibrations": "calculated and estimated", "notes_on_the_results": {"doubts": ["By r²SCAN+rVV10 at 250 °C its product mostly falls back, so its rate of crossing is an upper limit on its decomposing by this path.", "A stretch of its way has no located saddle, and a higher one may lie there.", "In C₄H₉S* → C₄H₉* + S* nothing was followed to the gas. Its products lie where the path ended, which may be far above their lowest places. So the molecule may decompose nearly as fast as it crosses that top.", "The layer is crowded, in that its weakest molecule gains up to 0.6 eV less than a lone one in r²SCAN+rVV10. Any one molecule's loss can relieve that, so a fast loss may only thin the layer."]}}, "loss_by_H₂": {"equation": "C₄H₉S* + H₂ → BuSH + H* (one of its paths)", "doubts": ["Some of these results are doubtful; see the notes after them."], "vibrations": "calculated", "notes_on_the_results": {"doubts": ["A stretch of its way has no located saddle, and a higher one may lie there.", "This is of H₂'s binding. No bound state of the whole molecule was found.", "The layer is crowded, in that its weakest molecule gains up to 0.6 eV less than a lone one in r²SCAN+rVV10. Any one molecule's loss can relieve that, so a fast loss may only thin the layer."]}}, "notes_on_the_results": {"doubts": ["The program warned of the cell with 8 molecules (density in vacuum).", "The program warned of the cell with 10 molecules (density in vacuum).", "The program warned of the cell with 11 molecules (density in vacuum)."]}}, "SiO₂": {"form": "a layer of C₄H₉S from BuSH, held by S–Si bonds, in place of some of the face's OH (BuSH + OH* → C₄H₉S* + H₂O)", "molecules_in_the_cell": 5, "molecules_per_nm2": 3.4, "height_Å": 3.5, "bonds_to_the_face": {"S–Si": {"for_each_molecule": 1.0, "mean_Å": 2.11}}, "share_of_the_face_hidden_from_above": 0.94, "widest_opening_from_above_Å": 1.6, "widest_opening_with_one_missing_Å": 2.4, "face's_protons_left_in_the_cell": {"O–H": 1}, "energy_of_adding_the_first_eV": {"r²SCAN+rVV10": 0.24, "rev-vdW-DF2": 0.19, "optB88-vdW": 0.06, "HSE06-D3(BJ)": 0.06, "ωB97M-V": 0.2, "spread": "0.18 eV (75%)"}, "notes_on_the_results": {"doubts": ["By r²SCAN+rVV10 this form wouldn't be taken up in 100 s at 100 Pa and then stay for a second, between 100 and 300 °C, so the layer may not form.", "At 200 °C, with the inhibitor at 100 Pa and what it gives off at 0.1 Pa, this layer's free energy is about 1.7 eV a cell above that of the clean face, by r²SCAN+rVV10 and a lone molecule's thermal terms. So it would fill only with more of the inhibitor, or less of that gas."]}}}, "precursor_on_a_full_layer": {"TiN(100)": {"cell": "1.78 nm², with 300 atoms in the slab and its layer, 2×2 k-points and a cutoff of 540 eV", "whole_molecule": {"held_by": "no bond or hydrogen bond, going by distances", "shortest_distances_Å": {"its O to an inhibitor's H": 2.53}, "height_of_its_W_above_the_undisturbed_layer's_highest_heavy_atom_Å": 4.1, "bader_charge_of_the_bound_molecule_e": -0.02, "binding_energy_eV": {"r²SCAN+rVV10": -0.32, "rev-vdW-DF2": -0.26, "optB88-vdW": -0.43, "spread": "0.17 eV (53%)"}, "vibrations": "estimated", "desorption": {"log10_rate_constant_per_second": {"r²SCAN+rVV10": ["at once", "at once", "at once"], "rev-vdW-DF2": ["at once", "at once", "at once"], "optB88-vdW": [12.8, "at once", "at once"]}}}, "notes_on_the_results": {"doubts": ["The search met a form of the layer that lies 0.61 eV below the one that it was given, and its energies count from that."]}}, "SiO₂": "It wasn't calculated, since this layer isn't shown to stay at any of these temperatures, by any of the methods."}, "precursor_on_a_layer_with_one_molecule_missing": {"TiN(100)": {"cell": "1.78 nm², with 286 atoms in the slab and its layer, 2×2 k-points and a cutoff of 540 eV", "whole_molecule": {"held_by": "no bond or hydrogen bond, going by distances", "shortest_distances_Å": {"its O to an inhibitor's H": 2.45}, "height_of_its_W_above_the_undisturbed_layer's_highest_heavy_atom_Å": 2.4, "bader_charge_of_the_bound_molecule_e": -0.03, "binding_energy_eV": {"r²SCAN+rVV10": -0.48, "rev-vdW-DF2": -0.39, "optB88-vdW": -0.63, "spread": "0.24 eV (50%)"}, "vibrations": "estimated", "desorption": {"log10_prefactor_per_second_at_250_C": 16.5, "log10_rate_constant_per_second": {"r²SCAN+rVV10": [12.2, 13.0, "at once"], "rev-vdW-DF2": ["at once", "at once", "at once"], "optB88-vdW": [10.4, 11.6, 12.3]}}}, "fastest_reaction_by_r²SCAN+rVV10_at_250_C": {"equation": "W(CO)₆ → W(CO)₅* + CO*", "doubts": ["Some of these results are doubtful; see the notes after them."], "sort": "scission of its W–CO bond", "lengths_at_its_top_Å": {"W–C, parting": 2.38}, "reaction_energy_eV": {"r²SCAN+rVV10": 0.98, "rev-vdW-DF2": 1.35, "optB88-vdW": 1.0, "spread": "0.37 eV (38%)"}, "vibrations": "estimated", "log10_prefactor_per_second_at_250_C": 9.2, "notes_on_the_results": {"doubts": ["Its saddle wasn't followed down to the reactants and the products.", "The search met a form of the layer that lies 0.19 eV below the one that it was given, and its energies count from that.", "Other bonds changed too, or an inhibitor was pushed up, and the energies include that."]}}, "other_reactions": [{"equation": "[C₄H₉S]* + W(CO)₆ → [C₄H₉S]W(CO)₅* + CO, where the inhibitor's group is in square brackets", "doubts": ["Its way in between the inhibitors wasn't followed all the way from the gas, and may have a higher point.", "Some of these results are doubtful; see the notes after them."], "r²SCAN+rVV10": {"reaction_energy_with_the_by_product_in_the_gas_eV": 1.24}, "notes_on_the_results": {"doubts": ["Its saddle wasn't followed down to the reactants and the products.", "The search met a form of the layer that lies 0.19 eV below the one that it was given, and its energies count from that."]}}], "notes_on_the_results": {"doubts": ["The search met a form of the layer that lies 0.19 eV below the one that it was given, and its energies count from that."]}}, "SiO₂": "It wasn't calculated, since this layer isn't shown to stay at any of these temperatures, by any of the methods."}, "comparison": {"about": "These are calculated steps on ideal slabs, and no forecast of whether or where a film grows, even where the methods agree. A rule that we built on such steps called 22 of 50 published cases of selective deposition rightly (44%), where always saying “no selectivity” gets 25. What follows comes from the same states as the rates above. The precursor's uptake is how often an empty site gains it for at least a second. Where the bound molecule stays that long, every collision is assumed to count, less any that a calculated saddle before that state turns back. Otherwise it's the collisions times the chance of its likeliest reaction that leaves its central atom there. It has a range where a product can fall back or carry that atom off, or where the whole molecule, if it ignored its neighbours, would fill most sites but leaves within a second, as the further step that uses that state up takes a second or no time. Where r²SCAN+rVV10 has a by-product leave within that second, its calculated exit is the further step, and gives no range. By our own criterion the inhibitor stays where a lone molecule takes the layer's form within 100 s at 100 Pa, and then can't return to the gas within a second. A form that loses an H to a metal, or an acidic one to a bare metallic nitride's N or a metal's adsorbed O (whose hop to the metal is assumed), stays instead unless it's over 0.2 eV uphill in free energy, with that H adsorbed or gone as H₂ at 0.1 Pa, and always where we lack the H's energy. The layer is then taken to be complete, unless heat removes one of its molecules, or takes one over the top of a scission on a metal (other than a β hydrogen's), within a second, which may only thin it, and the precursor then has no rate. Nor has it where a form that wouldn't last crosses such a top, or loses one of two fragments other than H, sooner than it returns to the gas. Otherwise, where no form stays the surface is taken to be clean, though a few molecules may still break there, and where only another form does, whose layer wasn't calculated, the precursor has no rate. A layer is full by our own cut-off on what a further molecule gains, and a missing molecule's site is as it was before the inhibitor came. Further bonds, cross-links and reactions of a molecule's leftover ligands are left out, and only a few sorts of loss were searched. A form that has given off a by-product is assumed not to return, though on a hydroxylated oxide it might, by taking a neighbouring OH's proton.", "the_inhibitor's_fate": {"TiN(100)": {"note": "These leave out a possible way of decomposing, which wasn't searched.", "r²SCAN+rVV10": ["stays", "stays", "stays"], "rev-vdW-DF2": ["stays", "stays", "stays"], "optB88-vdW": ["stays", "stays", "stays"]}, "SiO₂": {"r²SCAN+rVV10": ["reacts too slowly to stay", "reacts too slowly to stay", "reacts too slowly to stay"], "rev-vdW-DF2": ["reacts too slowly to stay", "reacts too slowly to stay", "reacts too slowly to stay"], "optB88-vdW": ["reacts too slowly to stay", "reacts too slowly to stay", "reacts too slowly to stay"], "HSE06-D3(BJ)": ["reacts too slowly to stay", "reacts too slowly to stay", "reacts too slowly to stay"], "ωB97M-V": ["reacts too slowly to stay", "reacts too slowly to stay", "reacts too slowly to stay"]}}, "log10_of_the_precursor's_uptake_on_TiN(100)_over_that_on_SiO₂": {"without the inhibitor": {"r²SCAN+rVV10": [12.5, 11.0, 9.9], "rev-vdW-DF2": [14.0, "10.3 to 11.7", "6.2 to 9.8"], "optB88-vdW": [9.5, 8.5, "5.6 to 7.8"], "spread": [4.5, 3.2, 4.3]}}, "at_250_C": {"the inhibitor": "By r²SCAN+rVV10, on TiN(100) the inhibitor stays, and on SiO₂ it reacts too slowly to stay. On TiN(100) the layer's form lasts only if the H that it loses is carried off. On TiN(100) the layer may decompose far sooner than calculated, by a scission that wasn't searched.", "without the inhibitor": "By r²SCAN+rVV10, on TiN(100) the precursor is taken up by reacting (W(CO)₆ → W(CO)₅* + CO*), at about 10^4 s⁻¹. On SiO₂ the precursor is taken up by reacting (W(CO)₆ → W(CO)₅* + CO), at about 10^-7 s⁻¹. Its calculated uptake is at least tenfold faster on TiN(100) by all 3 methods."}}, "run_times": {"about": "Measured hours of all the calculations that this pair draws on, most of which other records share. A card is a GPU.", "programs": ["dft", "dft", "PET-MAD-S 1.6.0", "simple-dftd3 1.7"], "r²SCAN+rVV10": {"core_hours": 2215.09}, "rev-vdW-DF2": {"core_hours": 166.1}, "optB88-vdW": {"core_hours": 207.03}, "HSE06-D3(BJ)": {"core_hours": 10.83, "card_hours": 0.09}, "ωB97M-V": {"core_hours": 21.51, "card_hours": 0.16}, "searches, and other runs": {"core_hours": 891.95, "card_hours": 0.25}}}